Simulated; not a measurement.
{"formula": "Cs3RbAu2Sb2", "space_group": "Pm", "property": "band gap", "method": {"name": "HSE06, without phonons or spin–orbit coupling, but for the values that name the coupling", "program": "dft", "known_error": "In our tests on 150 semiconductors to which it gave 1 to 4 eV, HSE06 missed the measured gap by 0.3 eV on average, and was up to about 1 eV too narrow in ionic ones."}, "notes": ["The change that spin–orbit coupling makes to the gap is from HSE06 made self-consistent with it.", "In our tests on 16 gaps under 4 eV, HSE06 with the coupling was 0.2 eV narrower than measured on average, and it can be 1 eV narrower in an ionic crystal.", "Coordinates of k are in the reciprocal axes of the conventional cell."], "caution": "The crystal's structure or ground state is in some doubt; see the notes after the results.", "values": {"band_gap_eV": 1.52, "gap_type": "indirect", "valence_top_at": "Γ", "conduction_bottom_at": "zone-boundary point k = (0, 0, 0.5)", "least_direct_gap_eV": 1.63, "least_direct_gap_at": "Γ", "band_gap_with_spin_orbit_eV": 1.46, "least_direct_gap_with_spin_orbit_eV": 1.58}, "structure": {"cell": {"a": 6.608, "b": 7.033, "c": 7.309, "beta": 110.34}, "sites": [["Cs", "1a", 0, 0, 0], ["Cs", "1a", 0.3536, 0, 0.6812], ["Cs", "1b", 0.0435, 0.5, 0.296], ["Rb", "1b", 0.6979, 0.5, 0.6141], ["Au", "2c", 0.5188, 0.2504, 0.1542], ["Sb", "1a", 0.7533, 0, 0.4118], ["Sb", "1b", 0.3002, 0.5, 0.8862]], "relaxed_in": "r²SCAN+rVV10", "starting_structure": "a calculated one from the Open Quantum Materials Database"}, "ground_state": {"method": "r²SCAN+rVV10", "program": "dft", "energy_above_hull_meV_per_atom": 4, "band_gap_eV": 1.17, "band_gap_with_spin_orbit_eV": 1.1, "magnetic_order": "none"}, "notes_on_the_results": {"notes": ["The remaining notes are on the crystal's structure and ground state.", "The crystal's relaxation moved far from the starting structure."]}, "run_times": {"this_property": ["HSE06 single point with band energies, 2 runs (8 atoms): 16 s (20 k-points, bands at 1 k-point) and 57 s (48 k-points, bands at 5 k-points) on 16 vCPUs (Intel Xeon).", "HSE06+SOC single point with band energies (8 atoms, 20 k-points, bands at 1 k-point): 50 s on 16 vCPUs (AMD EPYC).", "Together these used 33 vCPU-minutes."]}}